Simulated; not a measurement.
{"formula": "HfZr2Ni4Si4", "space_group": "Immm", "property": "orbital make-up of the electronic states", "method": {"name": "r²SCAN, with Löwdin's projections of the states", "program": "our DFT code", "known_error": "In our tests on 61 crystals, our DFT code and VASP agreed within 0.05 eV on a centre and 1 point on a share nine times in ten, but another choice of orbitals often changes a share by 10 to 60% of itself, and typically moves a centre by 0.1 eV, or by 0.3 for an early metal's d and 0.7 for a metal's p."}, "notes": ["Our DFT code projects the states on free atoms' orbitals, made orthogonal by Löwdin's method, and our own script averages over energy, so counts and shares are approximate.", "A shell's centre is the mean energy of the middle 80% of its filled states, over all its element's atoms, and its marks are the means around their 10% and 90% points. Its count includes its share of the bonds, so a formally empty shell has one too.", "Energies are from the Fermi level, and states are counted down to −12 eV, or −17 for Hf 5d, Zr 4d and Si 3p. A shell may have gaps between its marks, so its centre is a mean and needn't be a level. Weight in a distant band can pull a mark far out, and the centre too.", "Densities of states are of both spins, and are converged to about 5%, except beside narrow peaks and in dips. Those at the Fermi level are averaged over about 0.1 eV, so beside a steep edge they take in its tail.", "The rest of the states lies in shells that aren't named, such as most elements' outer s, or in no orbital, as between the atoms. Most metals' empty p shells aren't projected on, so their neighbours' counts and shares take in part of that weight.", "These states are calculated without spin–orbit coupling, which would split Hf 5d."], "values": {"filled_shells": {"Hf 5d": {"electrons_per_atom": 3.3, "centre_eV": -2.79, "lower_mark_eV": -7.2, "upper_mark_eV": -0.5}, "Zr 4d": {"electrons_per_atom": 3.2, "centre_eV": -3.05, "lower_mark_eV": -7.4, "upper_mark_eV": -0.8}, "Ni 3d": {"electrons_per_atom": 8.9, "centre_eV": -2.51, "lower_mark_eV": -4.2, "upper_mark_eV": -1.1}, "Si 3p": {"electrons_per_atom": 3.1, "centre_eV": -3.88, "lower_mark_eV": -6.5, "upper_mark_eV": -1.2}}, "states_at_the_fermi_level_per_eV_per_atom": 0.24, "mean_states_per_eV_per_atom_in_ranges_from_the_fermi_level": {"−1.5 to 0 eV": 0.61, "−0.3 to 0 eV": 0.29, "0 to 0.3 eV": 0.42, "0 to 1.5 eV": 0.44}, "shares_at_the_fermi_level_percent": {"Ni 3d": 46, "Zr 4d": 21, "Si 3p": 19, "Hf 5d": 7, "the rest": 7}, "states_at_the_fermi_level_per_eV_per_atom_of_its_element": {"Hf 5d": 0.19, "Zr 4d": 0.29, "Ni 3d": 0.31, "Si 3p": 0.13}}, "structure": {"cell": {"a": 3.853, "b": 6.34, "c": 12.659}, "sites": [["Hf", "2a", 0, 0, 0], ["Zr", "4j", 0.5, 0, 0.3734], ["Ni", "8l", 0, 0.3015, 0.3237], ["Si", "4h", 0, 0.1958, 0.5], ["Si", "4i", 0, 0, 0.2135]], "relaxed_in": "r²SCAN", "starting_structure": "a calculated one from the Open Quantum Materials Database"}, "ground_state": {"method": "r²SCAN", "program": "our DFT code", "energy_above_hull_meV_per_atom": 23, "magnetic_order": "none"}, "notes_on_the_results": {"notes": ["Within 1.5 eV of the Fermi level the density of states, per eV and atom and averaged over about 0.1 eV, is highest (1.16) at the lower end of that range. Within 1.5 eV of the Fermi level it is lowest (0.18) at −0.10 eV."]}, "run_times": {"this_property": ["Our DFT code, r²SCAN single point with density of states (11 atoms, 10×10×10 k-mesh, 18×18×18 k-mesh for the density of states): 84 s on 16 vCPUs (AMD EPYC)."]}}